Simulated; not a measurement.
{"formula": "Sr2FeH6", "space_group": "Fm-3m", "property": "elastic stiffness", "method": {"name": "r²SCAN, from the stresses under strains of about 1% with the atoms relaxed, at 0 K", "program": "dft", "known_error": "In our tests of r²SCAN on semiconductors and insulators without moments, the bulk modulus was typically 6% from the measured one (167 crystals), and the shear modulus 4%, mostly too high (57)."}, "notes": ["The constants are the independent ones, in Voigt's notation.", "The first three moduli are a polycrystal's, as Hill's means of Reuss's and Voigt's bounds, and they give the sound speeds and the Debye temperature. The hydrostatic bulk modulus is a single crystal's, in the limit of zero pressure. The minimum conductivity is Cahill's estimate of what vibrations alone would carry in the same solid fully disordered, at high temperature, and isn't the crystal's.", "An elastically stable crystal can still have unstable vibrations.", "The remaining notes are on the crystal's structure and ground state.", "The gap in r²SCAN is typically 20 to 30% too narrow, by our tests."], "values": {"bulk_modulus_GPa": 54.9, "shear_modulus_GPa": 37.5, "young_modulus_GPa": 91.6, "poisson_ratio": 0.22, "elastically_stable": true, "elastic_constants_GPa": {"C11": 117, "C12": 23.9, "C44": 32.4}, "density_g_per_cm3": 3.88, "hydrostatic_bulk_modulus_GPa": 54.9, "bulk_modulus_bounds_GPa": [54.9, 54.9], "shear_modulus_bounds_GPa": [36.9, 38.1], "universal_anisotropy_index": 0.16, "bulk_over_shear_modulus": 1.47, "young_moduli_along_x_y_z_GPa": [109, 109, 109], "linear_compressibilities_along_x_y_z_per_TPa": [6.07, 6.07, 6.07], "longitudinal_sound_speed_km_per_s": 5.2, "transverse_sound_speed_km_per_s": 3.11, "mean_sound_speed_km_per_s": 3.44, "debye_temperature_K": 457, "minimum_lattice_thermal_conductivity_W_per_m_K": 1.3}, "structure": {"cell": {"a": 7.403}, "sites": [["Sr", "8c", 0.25, 0.25, 0.25], ["Fe", "4a", 0, 0, 0], ["H", "24e", 0.218, 0, 0]], "relaxed_in": "r²SCAN", "starting_structure": "a calculated one from the Materials Project"}, "ground_state": {"method": "r²SCAN", "program": "dft", "energy_above_hull_meV_per_atom": 0, "magnetic_order": "none"}, "run_times": {"this_property": ["r²SCAN relaxation in a fixed cell for the elastic constants, 2 runs (9 atoms, 6×6×6 k-mesh): 5 s (3 steps) and 15 s (4 steps) on 4 vCPUs."]}}